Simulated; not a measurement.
{"formula": "Ag2HgGeTe4", "space_group": "I-4", "property": "surface energy and band edges", "of": {"face": "(1 0 3)", "terminations": ["Te, with Ge at 0.40 Å, Te at 0.84 Å and Hg at 1.27 Å beneath it as cut", "Ag, with Te at 0.55 Å beneath it as cut"]}, "method": {"name": "r²SCAN+rVV10 on a slab", "program": "dft"}, "notes": ["The cut breaks 4.1 Ag–Te (2.75 to 2.79 Å), 2.7 Hg–Te (2.82 Å) and 1.4 Ge–Te (2.62 Å) bonds per nm², for the two new faces together.", "The slab's two sides differ, so its energy and stress are their means, and any pair of numbers is in the order of the terminations.", "The slab is bare and stoichiometric. A learned potential (PET-OMat) chose its cut and starting positions, from which r²SCAN+rVV10 relaxed it, with its middle held.", "The values leave out spin–orbit coupling.", "The remaining notes are on the crystal's structure and ground state.", "r²SCAN+rVV10 puts Cu's and Ag's filled d levels too high, so such a compound's gap is typically 0.6 to 1.1 eV too narrow, and can close.", "With spin–orbit coupling a gap in r²SCAN+rVV10 is usually too narrow, so it needn't be nearer the real one than the gap without."], "caution": "Some of these results are doubtful; see the notes after them.", "structure": {"cell": {"a": 6.38, "c": 12.457}, "sites": [["Ag", "2a", 0, 0, 0], ["Ag", "2c", 0, 0.5, 0.25], ["Hg", "2b", 0, 0, 0.5], ["Ge", "2d", 0, 0.5, 0.75], ["Te", "8g", 0.2333, 0.2568, 0.8696]], "relaxed_in": "r²SCAN+rVV10", "starting_structure": "a calculated one, made by putting other elements into a structure from the Materials Project or the Crystallography Open Database and relaxing it with the learned potential PET-OMat", "slab": {"atoms": 40, "thickness_A": 17.4, "surface_cell": {"a": 6.38, "b": 11.85, "gamma": 105.6}}}, "values": {"mean_surface_energy_J_per_m2": null, "ionisation_energy_eV": null, "electron_affinity_eV": null}, "ground_state": {"method": "r²SCAN+rVV10", "program": "dft", "energy_above_hull_meV_per_atom": 7, "magnetic_order": "none"}, "notes_on_the_results": {"notes": ["More than 3.5 Å below the face, neighbouring atoms move 0.5 Å against each other as the slab relaxes, so it may no longer be a piece of this crystal. So its figures are unreliable, and none is given as a value."], "on_the_method": {"known_error": "None applies, since it gives no value."}}, "run_times": {"this_property": ["The learned potential PET-OMat, first guess at the structure, which DFT may not use (8 atoms): 10 s on 4 vCPUs (AMD EPYC).", "The learned potential PET-OMat, screening and relaxations of candidate slabs, 5 runs (at most 128 atoms): from 60 s (1 face) to 3.1 min (14 faces) on 16 vCPUs, summing to 8.1 min.", "r²SCAN+rVV10 single point, 36 runs: from 12 s (24 atoms, 6 k-points, cell with vacuum) to 9.8 min (64 atoms, 36 k-points, cell with vacuum) on 16 vCPUs, summing to 68 min.", "r²SCAN+rVV10 single point, 5 runs (8 atoms): from 18 s (128 k-points) to 38 s (160 k-points) on 4 vCPUs (AMD EPYC), summing to 2.6 min.", "r²SCAN+rVV10 relaxation in a fixed cell, 9 runs (cell with vacuum): from 42 s (24 atoms, 9 k-points, 6 steps) to 4.2 min (80 atoms, 6 k-points, 8 steps) on 16 vCPUs (AMD EPYC), summing to 16 min.", "HSE06 single point with band energies, 2 runs (8 atoms, 75 k-points): 34 s (bands at 1 k-point) and 54 s (bands at 3 k-points) on 16 vCPUs (AMD EPYC).", "HSE06 single point (8 atoms, 75 k-points): 57 s on 16 vCPUs (AMD EPYC).", "r²SCAN+rVV10 single point with band energies (8 atoms, 75 k-points, bands at 1 k-point): 12 s on 4 vCPUs (AMD EPYC).", "r²SCAN+rVV10 single point with band energies, 3 runs (cell with vacuum): from 89 s (40 atoms, 16 k-points, bands at 17 k-points) to 4.4 min (80 atoms, 12 k-points, bands at 12 k-points) on 16 vCPUs (AMD EPYC), summing to 7.7 min.", "HSE06 single point, 2 runs (24 atoms, cell with vacuum): 2.0 min (6 k-points) and 2.6 min (9 k-points) on 16 vCPUs (AMD EPYC).", "Together these used 29 vCPU-hours.", "These runs were for 9 cuts of its faces together."]}}